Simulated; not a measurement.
{"formula": "TlSbO4", "space_group": "Cmmm", "property": "electric field gradients and quadrupole couplings", "method": {"name": "r²SCAN", "program": "dft", "known_error": "In our tests on 74 crystals, 83 quadrupole couplings of various elements lay typically 10% from the measured ones, and within 25% four times in five, though small ones can be far off."}, "notes": ["The gradients are for atoms at rest. Vzz is the tensor's principal value of largest size. A coupling is the size of eQVzz/h, for the isotope's tabulated quadrupole moment Q (Stone, IAEA, INDC(NDS)-0833, 2021). A site's number counts its element's sites in the structure's order.", "Spin–orbit coupling is left out, which can move the gradients at and beside Tl and Sb. In our tests it moved some heavy elements' by next to nothing, and Bi's in Bi₂Se₃ by over half.", "We haven't compared a gradient at Tl with measurement, so the known error doesn't cover it."], "caution": "Some of these results are doubtful; see the notes after them.", "values": {"sites": {"Tl": {"Vzz_1e21_V_per_m2": 19.9, "asymmetry": 0.11}, "Sb": {"Vzz_1e21_V_per_m2": 12.6, "asymmetry": 0.6, "Vzz_axis": "along b", "isotope": "121Sb", "quadrupole_coupling_size_MHz": 165, "highest_NQR_line_MHz": 46.6}, "O1": {"Vzz_1e21_V_per_m2": -11.4, "asymmetry": 0.97, "isotope": "17O", "quadrupole_coupling_size_MHz": 7.04, "highest_NQR_line_MHz": 1.87}, "O2": {"Vzz_1e21_V_per_m2": -12.6, "asymmetry": 0.58, "isotope": "17O", "quadrupole_coupling_size_MHz": 7.8, "highest_NQR_line_MHz": 2.21}}}, "structure": {"cell": {"a": 6.839, "b": 7.208, "c": 3.216}, "sites": [["Tl", "2a", 0, 0, 0], ["Sb", "2c", 0.5, 0, 0.5], ["O", "4h", 0.2149, 0, 0.5], ["O", "4i", 0, 0.3244, 0]], "relaxed_in": "r²SCAN", "starting_structure": "a calculated one from the Open Quantum Materials Database"}, "ground_state": {"method": "r²SCAN", "program": "dft", "energy_above_hull_meV_per_atom": 58, "magnetic_order": "none"}, "notes_on_the_results": {"notes": ["By Löwdin's projections, Sb's p orbital along the axis of Vzz holds 0.56 electrons, and the two across it 0.58 each on average. These counts move charge from anions to cations, so they compare only between sites with like neighbours, and to about 0.03 electron. In our tests an imbalance of under 0.2 electron followed the gradient poorly.", "Where the asymmetry is near 1, Vzz's sign and axis say little.", "The remaining notes are on the crystal's structure and ground state.", "The crystal lies 58 meV per atom above another structure of this formula, one built by analogy with a form of TmSbO₄, in space group P2_1/c.", "In r²SCAN, a gap as narrow as this crystal's is often half the real one, or less."]}, "run_times": {"this_property": ["r²SCAN single point with electric field gradients (6 atoms, 512 k-points): 11 s on 4 vCPUs (Intel Xeon).", "r²SCAN single point (6 atoms, 512 k-points): 10 s on 4 vCPUs (Intel Xeon).", "Together these used 84 vCPU-seconds."]}}